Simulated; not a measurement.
{"formula": "Y2Pd4Zn5", "space_group": "Fmmm", "property": "orbital make-up of the electronic states", "method": {"name": "r²SCAN, with Löwdin's projections of the states", "program": "our DFT code", "known_error": "In our tests on 61 crystals, our DFT code and VASP agreed within 0.05 eV on a centre and 1 point on a share nine times in ten, but another choice of orbitals often changes a share by 10 to 60% of itself, and typically moves a centre by 0.1 eV, or by 0.3 for an early metal's d and 0.7 for a metal's p."}, "notes": ["Our DFT code projects the states on free atoms' orbitals, made orthogonal by Löwdin's method, and our own script averages over energy, so counts and shares are approximate.", "A shell's centre is the mean energy of the middle 80% of its filled states, over all its element's atoms, and its marks are the means around their 10% and 90% points. Its count includes its share of the bonds, so a formally empty shell has one too.", "In our tests against measurement (in arXiv:1505.05245 and arXiv:2007.11150), r²SCAN put the d states of Zn and Cd 1.6 to 3.2 eV too high.", "Energies are from the Fermi level, and states are counted down to −12 eV, or −17 for Y 4d and Zn 3d. A shell may have gaps between its marks, so its centre is a mean and needn't be a level. Weight in a distant band can pull a mark far out, and the centre too.", "Densities of states are of both spins, and are converged to about 5%, except beside narrow peaks and in dips. Those at the Fermi level are averaged over about 0.1 eV, so beside a steep edge they take in its tail.", "The d shell of Y is wide enough to take in part of the neighbours' states, so its weight in the filled states and at the Fermi level can be too high."], "caution": "Some of these results are doubtful; see the notes after them.", "structure": {"cell": {"a": 5.225, "b": 9.024, "c": 16.61}, "sites": [["Y", "8i", 0, 0, 0.3562], ["Pd", "16m", 0, 0.162, 0.1274], ["Zn", "4a", 0, 0, 0], ["Zn", "8e", 0.25, 0.25, 0], ["Zn", "8f", 0.25, 0.25, 0.25]], "relaxed_in": "r²SCAN", "starting_structure": "a calculated one from the Alexandria database"}, "values": {"filled_shells": {"Y 4d": {"electrons_per_atom": 2.1, "centre_eV": -2.34, "lower_mark_eV": -5.8, "upper_mark_eV": -0.2}, "Pd 4d": {"electrons_per_atom": 9.5, "centre_eV": -3.25, "lower_mark_eV": -4.8, "upper_mark_eV": -2.0}, "Zn 3d": {"electrons_per_atom": 10.0, "centre_eV": -7.44, "lower_mark_eV": -7.9, "upper_mark_eV": -6.9}}, "states_at_the_fermi_level_per_eV_per_atom": 0.48, "mean_states_per_eV_per_atom_in_ranges_from_the_fermi_level": {"−1.5 to 0 eV": 0.39, "−0.3 to 0 eV": 0.47, "0 to 0.3 eV": 0.47, "0 to 1.5 eV": 0.4}, "shares_at_the_fermi_level_percent": {"Y 4d": 42, "Pd 4d": 10, "Zn 3d": 1, "the rest": 47}, "states_at_the_fermi_level_per_eV_per_atom_of_its_element": {"Y 4d": 1.11, "Pd 4d": 0.13, "Zn 3d": 0.01}}, "ground_state": {"method": "r²SCAN", "program": "our DFT code", "energy_above_hull_meV_per_atom": 54, "magnetic_order": "none"}, "notes_on_the_results": {"notes": ["Within 1.5 eV of the Fermi level the density of states, per eV and atom and averaged over about 0.1 eV, is highest (0.54) at the lower end of that range. Within 1.5 eV of the Fermi level it is lowest (0.24) at +0.85 eV.", "The rest of the states lies in shells that aren't named, such as most elements' outer s, or in no orbital, as between the atoms. At the Fermi level it is so large that the named shells are a poor description. Most metals' empty p shells aren't projected on, so their neighbours' counts and shares take in part of that weight."]}, "run_times": {"this_property": ["Our DFT code, r²SCAN single point with density of states (11 atoms, 8×8×8 k-mesh, 15×15×15 k-mesh for the density of states): 57 s on 16 vCPUs (Intel Xeon)."]}}